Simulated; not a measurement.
{"formula": "MgIrGa4", "space_group": "C2/m", "property": "relaxed structure and formation energy", "method": {"name": "r²SCAN", "program": "dft", "known_error": "On alloys and other crystals with few anions or none in our tests, it missed measured formation enthalpies by 0.05 eV per atom and volumes by 1.5% on average. Its competing phases and elements may have used any of our builds. Put on one zero, their energies agreed within 0.13 meV per atom in nine of ten, but about one magnetic run in fifty ended in another state."}, "notes": ["The values with spin–orbit coupling rest on a further run, with no atom moved. All the others leave it out.", "The hull is built from a list of measured and predicted phases of these elements, in the same method. Most of those were relaxed by a learned potential and then loosely by DFT, which in a few left the potential's cell as it was.", "In our tests the cohesive energies of 22 transition metals missed by 0.4 eV per atom on average, and a compound carries its elements' errors in proportion.", "The states at the Fermi level are averaged over about 0.1 eV.", "A label such as Ir1 counts that element's sites, in the structure's order.", "The formation energy is relative to hcp Mg, fcc Ir and α-Ga.", "Our list of phases has no other structure of this formula, so none was compared."], "structure": {"cell": {"a": 12.779, "b": 4.33, "c": 7.492, "beta": 100.84}, "sites": [["Mg", "4i", 0.1454, 0, 0.7318], ["Ir", "2a", 0, 0, 0], ["Ir", "2d", 0, 0.5, 0.5], ["Ga", "4i", 0.0747, 0, 0.3481], ["Ga", "4i", 0.2087, 0, 0.0926], ["Ga", "4i", 0.2959, 0, 0.4568], ["Ga", "4i", 0.4679, 0, 0.1538]], "relaxed_in": "r²SCAN", "before_relaxation": {"source": "a calculated one from the Alexandria database", "space_group": "C2/m", "cell": {"a": 12.876, "b": 4.439, "c": 7.499, "beta": 99.86}, "sites": [["Mg", "4i", 0.1508, 0, 0.7325], ["Ir", "2a", 0, 0, 0], ["Ir", "2d", 0, 0.5, 0.5], ["Ga", "4i", 0.0701, 0, 0.3488], ["Ga", "4i", 0.2079, 0, 0.0989], ["Ga", "4i", 0.2998, 0, 0.478], ["Ga", "4i", 0.459, 0, 0.1486]]}}, "values": {"formation_energy_eV_per_atom": -0.28, "energy_above_hull_meV_per_atom": 89, "cohesive_energy_eV_per_atom": 3.64, "band_gap_eV": 0.0, "states_at_fermi_level_per_eV_per_atom": 0.24, "unenhanced_sommerfeld_coefficient_mJ_per_K2_per_mol_of_atoms": 0.57, "density_g_per_cm3": 8.08, "volume_Å3_per_atom": 16.97, "magnetic_order": "none", "formation_energy_with_spin_orbit_eV_per_atom": -0.275, "band_gap_with_spin_orbit_eV": 0.0, "states_at_fermi_level_with_spin_orbit_per_eV_per_atom": 0.24, "dimensions_of_bonding": 3, "is_polar": false, "nearest_neighbours_Å": {"Ir–Ga": 2.52, "Mg–Ga": 2.67}, "neighbours": {"Mg": "10 Ga at 2.67 to 3.07 Å and 3 Ir (1 at 2.98 and 2 at 3.15 Å)", "Ir1": "8 Ga (4 at 2.52, 2 at 2.60 and 2 at 2.63 Å) and 2 Mg at 2.98 Å", "Ir2": "8 Ga (2 at 2.55, 2 at 2.57 and 4 at 2.70 Å) and 4 Mg at 3.15 Å [distorted cuboctahedron]", "Ga1": "3 Ir (1 at 2.60 and 2 at 2.70 Å), 2 Mg at 2.76 and 2.85 Å and 6 Ga at 2.79 to 2.94 Å", "Ga2": "1 Ir at 2.63 Å, 3 Mg (1 at 2.67 and 2 at 3.00 Å) and 5 Ga (4 at 2.75 to 2.88 and 1 at 3.26 Å)", "Ga3": "1 Ir at 2.57 Å, 6 Ga at 2.60 to 2.94 Å and 3 Mg (2 at 2.76 and 1 at 3.07 Å)", "Ga4": "3 Ir (2 at 2.52 and 1 at 2.55 Å), 4 Ga (1 at 2.59, 2 at 2.81 and 1 at 3.26 Å) and 2 Mg at 2.83 Å"}, "lowest_mixture_of_other_formulas": [{"formula": "MgIrGa2", "space_group": "P2_1/c", "share_of_atoms": 0.438, "formation_energy_eV_per_atom": -0.549, "structure_is_by_analogy": true}, {"formula": "Ir3Ga16", "space_group": "Ccce", "share_of_atoms": 0.362, "formation_energy_eV_per_atom": -0.278, "structure_is_by_analogy": true}, {"formula": "Mg2Ga5", "space_group": "I4/mmm", "share_of_atoms": 0.2, "formation_energy_eV_per_atom": -0.137, "structure_is_from": "the Materials Project"}], "energy_above_that_mixture_meV_per_atom": 89}, "notes_on_the_results": {"notes": ["DFT reaches this structure both by itself and after a learned potential has taken the relaxation's first steps. No distortion of lower symmetry was looked for, except any that an order of spins or orbitals brings, so the crystal may be unstable against one.", "No lower state came from starting with parallel or opposed spins.", "Its electrons could fill whole bands, but these overlap the next by at least 1.88 eV."]}, "run_times": {"relaxation_and_ground_state": ["The learned potential PET-MAD, first guess at the structure, which DFT may not use (12 atoms): 11 s on 4 vCPUs (AMD EPYC).", "r²SCAN single point, 3 runs (12 atoms): from 25 s (192 k-points, light settings) to 37 s (60 k-points, spin-polarised) on 4 vCPUs (Intel Xeon), summing to 90 s.", "r²SCAN single point, 8 runs: from 12 s (12 atoms, 192 k-points, spin-polarised, light settings) to 35 s (24 atoms, 96 k-points, spin-polarised, light settings) on 16 vCPUs (Intel Xeon), summing to 2.8 min.", "r²SCAN relaxation, 2 runs (12 atoms): 5 s (72 k-points, 5 steps) and 20 s (200 k-points, 7 steps) on 16 vCPUs.", "r²SCAN single point with band energies (12 atoms, 240 k-points, bands at 320 k-points): 38 s on 16 vCPUs (AMD EPYC).", "r²SCAN single point with density of states (12 atoms, 108 k-points, 864-point k-mesh for the density of states): 17 s on 16 vCPUs (Intel Xeon).", "r²SCAN+SOC single point with density of states (12 atoms, 108 k-points, 864-point k-mesh for the density of states): 2.5 min on 16 vCPUs (Intel Xeon).", "Together these used 1.9 vCPU-hours."]}}